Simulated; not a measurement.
{"formula": "Ag2CdSnS4", "space_group": "Pc", "property": "surface energy and band edges", "of": {"face": "(1 0 -2)", "terminations": ["half a plane of Ag, with S at 0.74 Å and Cd at 1.34 Å beneath it as cut", "half a plane of Ag, with S at 0.74 Å and Ag at 1.25 Å beneath it as cut"]}, "method": {"name": "r²SCAN+rVV10 on a slab", "program": "dft"}, "notes": ["The cut leaves half of one plane on each side, and a face that ends in a whole plane can have very different values.", "The cut breaks 8.1 Ag–S (2.52 to 2.57 Å) and 2.7 Cd–S (2.52 Å) bonds per nm², for the two new faces together.", "The slab's two sides differ, so its energy and stress are their means, and any pair of numbers is in the order of the terminations.", "The slab is bare and stoichiometric. A learned potential (PET-OMat) chose its cut.", "The values leave out spin–orbit coupling.", "The remaining notes are on the crystal's structure and ground state.", "r²SCAN+rVV10 puts Cu's and Ag's filled d levels too high, so such a compound's gap is typically 0.6 to 1.1 eV too narrow, and can close."], "caution": "Some of these results are doubtful; see the notes after them.", "structure": {"cell": {"a": 6.73, "b": 7.037, "c": 10.608, "beta": 129.5}, "sites": [["Ag", "2a", 0, 0.1566, 0], ["Ag", "2a", 0.2629, 0.3293, 0.7515], ["Cd", "2a", 0.7474, 0.324, 0.2448], ["Sn", "2a", 0.4981, 0.1742, 0.4981], ["S", "2a", 0.1353, 0.3306, 0.2552], ["S", "2a", 0.3736, 0.1474, 0.9961], ["S", "2a", 0.6271, 0.3324, 0.7421], ["S", "2a", 0.8579, 0.1781, 0.5]], "relaxed_in": "r²SCAN+rVV10", "starting_structure": "a calculated one from the Open Quantum Materials Database", "slab": {"atoms": 48, "thickness_A": 15.6, "surface_cell": {"a": 7.04, "b": 10.59, "gamma": 90.0}}}, "values": {"mean_surface_energy_J_per_m2": null, "ionisation_energy_eV": null, "electron_affinity_eV": null}, "ground_state": {"method": "r²SCAN+rVV10", "program": "dft", "energy_above_hull_meV_per_atom": 6, "magnetic_order": "none"}, "notes_on_the_results": {"notes": ["As cut, the slab seems to have an electric field inside, from a polar cut or from charge that passes between its sides, and it wasn't relaxed. Another termination of this face needn't have one. Such a field tilts a slab's levels, and makes its energy depend on its thickness. So its figures are unreliable, and none is given as a value."], "on_the_method": {"known_error": "None applies, since it gives no value."}}, "run_times": {"this_property": ["The learned potential PET-OMat, first guess at the structure, which DFT may not use (16 atoms): 16 s on 4 vCPUs (AMD EPYC).", "The learned potential PET-OMat, screening and relaxations of candidate slabs, 5 runs (at most 128 atoms): from 27 s (1 face) to 8.1 min (16 faces) on 16 vCPUs, summing to 15 min.", "r²SCAN+rVV10 relaxation in a fixed cell, 2 runs (12 k-points, cell with vacuum, 5 steps): 35 s (32 atoms) and 60 s (48 atoms) on 16 vCPUs (AMD EPYC).", "r²SCAN+rVV10 single point, 25 runs: from 13 s (16 atoms, 100 k-points) to 3.4 min (48 atoms, 72 k-points, cell with vacuum) on 16 vCPUs (AMD EPYC), summing to 30 min.", "r²SCAN+rVV10 single point (32 atoms, 6 k-points, cell with vacuum): 36 s on 4 vCPUs (AMD EPYC).", "r²SCAN+rVV10 single point with band energies (48 atoms, 20 k-points, bands at 20 k-points, cell with vacuum): 93 s on 16 vCPUs (AMD EPYC).", "r²SCAN+rVV10 single point with band energies (16 atoms, 54 k-points, bands at 1 k-point): 26 s on 4 vCPUs (AMD EPYC).", "HSE06 single point (16 atoms, 54 k-points): 37 s on 32 vCPUs (AMD EPYC).", "HSE06 single point (32 atoms, 6 k-points, cell with vacuum): 99 s on 16 vCPUs (AMD EPYC).", "Together these used 14 vCPU-hours.", "These runs were for 8 cuts of its faces together."]}}